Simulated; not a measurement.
{"series": "Scattering at the faces of Mo (bcc), with one adsorbed Co in the cell", "what_changes": "the face", "about": "These values are gathered from the members' own records, and the series may have further members that aren't given here. A pair of members is compared in the methods that have both. The methods disagree on it if two put it in opposite orders, each by more than any stated margin, and it's otherwise too close to tell if one is within that margin. Signs are counted likewise. A percentage is null where the mean size is within the margin. Agreement between methods doesn't show that they're right.", "quantities": [{"quantity": "the defect's cross-section, in Å²", "methods_and_checks": ["Plane-wave PAW DFT in the DFT code gave the probabilities with which the face reflects each Bloch state at the Fermi level of a half-infinite crystal into each other one. Boltzmann's equation then gave what that costs a current along the face, with the crystal's own band velocities and one mean free path for all states. Nothing is fitted. Structures were relaxed in r²SCAN (with rVV10 under a sheet), in cells about 1 nm wide, but for steps and ordered layers. A learned potential first relaxed any defects and roughness, and annealed or melted any cover that was laid at random, which may have ordered. All methods share those structures. Faces and their endings were chosen by their geometry, and not by their energies. drift_lost is 0 for a face that keeps every electron's velocity along it, and 1 for a diffuse one, and it passes 1 where electrons are turned back. One minus it is the specularity that gives a thick film the same resistivity under Fuchs' boundary condition on this crystal's own Fermi surface. That isn't the one that the free-electron formula would fit, nor the share that keeps its wavevector. The added resistivity times the thickness is for one such face on a film that is much thicker than the mean free path, and doesn't depend on that path. Both are means over the current's directions in the face, unless one is named. A point defect's cross-section is the rise in drift_lost over the flat bare face's, times the area for each defect. The atoms are frozen. Left out are roughness on scales beyond the cell, any conduction by surface states or by a covering layer itself, collisions while an electron lingers at the face, and a thin film's own quantised bands. This method missed its lab check. The main method differed from 14 measured rises in resistivity of thin single-crystal films, of 6 elemental metals, by a factor of 1.8 on average (all too low), with a guessed roughness or cover and the other face diffuse. In the one magnet it was over fourfold too low. It differed from 12 measured effects of covering or roughening a face by a factor of 2.0 on average, and on differences between one metal's covers did hardly better than predicting none. Nearly all of those measurements are from one laboratory. No compound has a firm check. Earlier calculations of scattering at faces missed too. For adsorbates in eight small cells, a cutoff of 570 eV, a thicker slab and a denser self-consistent mesh each moved drift_lost by at most 1.5%, four times the summed k-points by at most 3% (but one bare face's by 7%), and a deeper and finer relaxation by at most 6%. Cells 1.5 times as wide moved it by at most 3% for four rough faces and by +13% for an oxidised one, and raised four lone adsorbates' cross-sections by 0 to 23%. A smearing of 0.2 eV can itself change a face's reflections. Quantum wave packets, in tight-binding models fitted to DFT, were run on wide unrelaxed films 4 to 10 nm thick, with a lifetime of 15 fs. Their rise over the bulk's resistivity was the following multiple of this model's for the same finite film: 1.07 to 1.4 for rough Cu(111) and Cu(100), 1.4 to 1.6 for rough Rh(111), 1.6 to 2.4 for rough Mo(100), 0.8 to 0.9 for flat Cu(111), 1.2 to 1.3 for flat Rh(111), and 1.6 to 1.9 for flat Mo(100). On flat Cu(100) they gave a rise of 2 to 4%, where this model gives under 0.5%."], "members": [{"member": "Mo(110)"}, {"member": "Mo(100)"}, {"member": "Mo(211)"}]}, {"quantity": "the rise in resistivity times thickness for one defect on each nm², in µΩ cm nm", "methods_and_checks": ["Plane-wave PAW DFT in the DFT code gave the probabilities with which the face reflects each Bloch state at the Fermi level of a half-infinite crystal into each other one. Boltzmann's equation then gave what that costs a current along the face, with the crystal's own band velocities and one mean free path for all states. Nothing is fitted. Structures were relaxed in r²SCAN (with rVV10 under a sheet), in cells about 1 nm wide, but for steps and ordered layers. A learned potential first relaxed any defects and roughness, and annealed or melted any cover that was laid at random, which may have ordered. All methods share those structures. Faces and their endings were chosen by their geometry, and not by their energies. drift_lost is 0 for a face that keeps every electron's velocity along it, and 1 for a diffuse one, and it passes 1 where electrons are turned back. One minus it is the specularity that gives a thick film the same resistivity under Fuchs' boundary condition on this crystal's own Fermi surface. That isn't the one that the free-electron formula would fit, nor the share that keeps its wavevector. The added resistivity times the thickness is for one such face on a film that is much thicker than the mean free path, and doesn't depend on that path. Both are means over the current's directions in the face, unless one is named. A point defect's cross-section is the rise in drift_lost over the flat bare face's, times the area for each defect. The atoms are frozen. Left out are roughness on scales beyond the cell, any conduction by surface states or by a covering layer itself, collisions while an electron lingers at the face, and a thin film's own quantised bands. This method missed its lab check. The main method differed from 14 measured rises in resistivity of thin single-crystal films, of 6 elemental metals, by a factor of 1.8 on average (all too low), with a guessed roughness or cover and the other face diffuse. In the one magnet it was over fourfold too low. It differed from 12 measured effects of covering or roughening a face by a factor of 2.0 on average, and on differences between one metal's covers did hardly better than predicting none. Nearly all of those measurements are from one laboratory. No compound has a firm check. Earlier calculations of scattering at faces missed too. For adsorbates in eight small cells, a cutoff of 570 eV, a thicker slab and a denser self-consistent mesh each moved drift_lost by at most 1.5%, four times the summed k-points by at most 3% (but one bare face's by 7%), and a deeper and finer relaxation by at most 6%. Cells 1.5 times as wide moved it by at most 3% for four rough faces and by +13% for an oxidised one, and raised four lone adsorbates' cross-sections by 0 to 23%. A smearing of 0.2 eV can itself change a face's reflections. Quantum wave packets, in tight-binding models fitted to DFT, were run on wide unrelaxed films 4 to 10 nm thick, with a lifetime of 15 fs. Their rise over the bulk's resistivity was the following multiple of this model's for the same finite film: 1.07 to 1.4 for rough Cu(111) and Cu(100), 1.4 to 1.6 for rough Rh(111), 1.6 to 2.4 for rough Mo(100), 0.8 to 0.9 for flat Cu(111), 1.2 to 1.3 for flat Rh(111), and 1.6 to 1.9 for flat Mo(100). On flat Cu(100) they gave a rise of 2 to 4%, where this model gives under 0.5%."], "members": [{"member": "Mo(110)"}, {"member": "Mo(100)"}, {"member": "Mo(211)"}]}]}